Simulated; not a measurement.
{"formula": "Hf4SiC2P", "space_group": "P-6m2", "property": "orbital make-up of the electronic states", "method": {"name": "r²SCAN, with Löwdin's projections of the states", "program": "our DFT code", "known_error": "In our tests on 61 crystals, our DFT code and VASP agreed within 0.05 eV on a centre and 1 point on a share nine times in ten, but another choice of orbitals often changes a share by 10 to 60% of itself, and typically moves a centre by 0.1 eV, or by 0.3 for an early metal's d and 0.7 for a metal's p."}, "notes": ["Our DFT code projects the states on free atoms' orbitals, made orthogonal by Löwdin's method, and our own script averages over energy, so counts and shares are approximate.", "A shell's centre is the mean energy of the middle 80% of its filled states, over all its element's atoms, and its marks are the means around their 10% and 90% points. Its count includes its share of the bonds, so a formally empty shell has one too.", "Energies are from the Fermi level, and states are counted down to −17 eV. A shell may have gaps between its marks, so its centre is a mean and needn't be a level. Weight in a distant band can pull a mark far out, and the centre too.", "Densities of states are of both spins, and are converged to about 5%, except beside narrow peaks and in dips. Those at the Fermi level are averaged over about 0.1 eV, so beside a steep edge they take in its tail.", "The rest of the states lies in shells that aren't named, such as most elements' outer s, or in no orbital, as between the atoms. Most metals' empty p shells aren't projected on, so their neighbours' counts and shares take in part of that weight.", "These states are calculated without spin–orbit coupling, which would split Hf 5d."], "structure": {"cell": {"a": 3.354, "c": 12.594}, "sites": [["Hf", "2g", 0, 0, 0.3605], ["Hf", "2h", "1/3", "2/3", 0.1607], ["Si", "1a", 0, 0, 0], ["C", "2i", "2/3", "1/3", 0.2596], ["P", "1d", "1/3", "2/3", 0.5]], "relaxed_in": "r²SCAN", "starting_structure": "a calculated one from the Open Quantum Materials Database"}, "values": {"filled_shells": {"Hf 5d": {"electrons_per_atom": 3.0, "centre_eV": null, "lower_mark_eV": null, "upper_mark_eV": -0.7}, "Si 3p": {"electrons_per_atom": 2.8, "centre_eV": -2.86, "lower_mark_eV": -6.0, "upper_mark_eV": -1.3}, "C 2p": {"electrons_per_atom": 3.3, "centre_eV": -3.49, "lower_mark_eV": -5.3, "upper_mark_eV": -2.4}, "P 3p": {"electrons_per_atom": 3.8, "centre_eV": -3.38, "lower_mark_eV": -5.7, "upper_mark_eV": -1.1}}, "states_at_the_fermi_level_per_eV_per_atom": 0.31, "mean_states_per_eV_per_atom_in_ranges_from_the_fermi_level": {"−1.5 to 0 eV": 0.31, "−0.3 to 0 eV": 0.3, "0 to 0.3 eV": 0.23, "0 to 1.5 eV": 0.3}, "shares_at_the_fermi_level_percent": {"Hf 5d": 85, "Si 3p": 4, "C 2p": 3, "P 3p": 3, "the rest": 6}, "states_at_the_fermi_level_per_eV_per_atom_of_its_element": {"Hf 5d": 0.53, "Si 3p": 0.097, "C 2p": 0.039, "P 3p": 0.069}}, "ground_state": {"method": "r²SCAN", "program": "our DFT code", "energy_above_hull_meV_per_atom": 81, "magnetic_order": "none"}, "notes_on_the_results": {"notes": ["Part of Hf 5d lies far down, among the s bands, which pull its lower mark down to −9.3 eV, and can pull its centre too, which comes out at −3.44 eV, so neither is given as a value.", "Within 1.5 eV of the Fermi level the density of states, per eV and atom and averaged over about 0.1 eV, is highest (0.44) at +0.45 eV. It stays above half of that from +0.28 to +1.23 eV. Within 1.5 eV of the Fermi level it is lowest (0.20) at +0.20 eV."]}, "run_times": {"this_property": ["Our DFT code, r²SCAN single point with density of states (8 atoms, 432 k-points, 3,174-point k-mesh for the density of states): 1.7 min on 4 vCPUs (Intel Xeon)."]}}